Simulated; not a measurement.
{"property": "adsorption energy", "adsorbate": "pyridine", "adsorbate_name": "pyridine", "adsorbate_formula": "C5H5N", "surface": "bare tetragonal SrTiO₃(001), SrO-ended", "series": ["Adsorption of pyridine on bare TiO₂ and SrTiO₃, changing the form and face"], "definition": "The energy of the slab with one adsorbate, less those of the relaxed clean slab and the free adsorbate, so that a negative one means binding. It has no zero-point, thermal or spin–orbit term.", "method": "Plane-wave PAW DFT, with a dipole correction and Gaussian smearing of 0.01 eV, extrapolated to none. r²SCAN+rVV10 relaxed the slabs at a cutoff of 570 eV with a shifted 2×2 mesh. rev-vdW-DF2, RPBE-D3, HSE06-D3 and ωB97M-V are self-consistent single points on those structures, at 510 eV (570 for ωB97M-V). D3 is the dftd3 library's, with zero damping for RPBE and Becke–Johnson damping for HSE06. The free adsorbate is in a box, at Γ, relaxed from a conformer that the learned potential OrbMol chose. The DFT code's cutoffs are the middle of a smooth edge, and its single points have its search for lower electronic states. The slab's runs have no spin, and that with the adsorbate was tested for a magnetic state.", "slab": "The slab was cut from the bulk crystal, with 5 planes, of which the lowest 2 are held. Its back is bare and relaxed. Its cell has 24 Sr, 56 O and 16 Ti, and one adsorbate on one side, which is 0.83 per nm².", "search": "The learned potential PET-MAD with D3 and another learned potential proposed poses from 240 starts and 64 further moves. DFT took a few steps in 10 trials, and went on to relax 4. The search was for the whole molecule, and didn't look for its reactions, whose products may lie much lower. Starts were put in contact, so a barrier may lie between the gas and a structure here.", "known_errors": "Against 25 measured energies of small molecules on bare MgO, TiO₂ and ZnO, r²SCAN+rVV10 passed our check. It missed them by 0.12 eV on average (20% of their mean), always binding too strongly, and changes between like cases by 0.08 eV (23%). The other methods' errors in the energies were 9% in rev-vdW-DF2, 17% in RPBE-D3, 24% in HSE06-D3 and 19% in ωB97M-V. In 76 adsorptions of molecules on silicon and, less often, its oxide and nitride, mostly weak ones, the mean differences from our values corrected to CCSD(T) were 8% (0.05 eV) for r²SCAN+rVV10, 10% for rev-vdW-DF2, 12% for ωB97M-V, 15% for RPBE-D3 and 17% for HSE06-D3. In 70 random cases, two searches that were at least as thorough as this one differed by over 0.05 eV in five (by up to 1.2 eV, or about 50%), and in a sixth only one of them found a minimum with the molecule whole. So a lower structure is missed in a few per cent or more. In 25 cases, 1.3 to 2 times the area moved the energy by 0.02 eV on average (1%), and 0.19 at most. In 27 cases on nine crystalline faces, a slab half as thick again moved it by 0.01 eV on average (1%) and 0.08 at most, but on rutile TiO₂(110) the thickness moved it by up to 0.3 eV (12%).", "notes": ["This slab is the plain cut of the crystal's low-temperature form, and leaves out any reconstruction of the real face."], "adsorption_energy_eV": {"r²SCAN+rVV10": -0.74, "rev-vdW-DF2": -0.64, "RPBE-D3": -0.66, "HSE06-D3": -0.88, "ωB97M-V": -0.77}, "agreement": "The 5 functionals agree on the sign. They span 0.24 eV, or 32% of r²SCAN+rVV10's value.", "log10_of_the_desorption_rate_per_s": {"about": "Only an estimate, which takes the binding energy for the barrier. Its prefactor of 1e16 per second is assumed, and could be off by two or three powers of ten. Each 0.1 eV of error in the energy is about another, and r²SCAN+rVV10 mostly binds too strongly, so the true rate is probably higher, and may lie outside the range. A reaction may come first.", "150 °C": {"r²SCAN+rVV10": 7, "range_over_the_functionals": [6, 8]}, "300 °C": {"r²SCAN+rVV10": 9, "range_over_the_functionals": [8, 10]}}, "in_r²SCAN+rVV10": {"geometry": {"about": "A bond here is a distance within 0.4 Å of the sum of two covalent radii, or 0.3 Å with H.", "binding": "Its N is bonded to 1 Sr of the surface.", "bonds_to_the_surface": {"adsorbate N (which had bonds to 2 C) to surface Sr (which had bonds to 8 O)": {"ang": [2.78], "bond_index_ICOBI": [0.09]}}, "height_of_its_lowest_N_over_the_outermost_O_and_Sr_ang": 2.54, "angles_free_and_adsorbed_deg": {"at its bonded N": [[117.1], [117.8]]}, "largest_move_in_the_slab_but_for_H_ang": {"O": 0.07}, "shortest_distance_to_its_periodic_images_ang": 6.47}, "parts_of_the_energy_eV": {"straining_the_slab": 0.03, "straining_the_adsorbate": 0.01, "between_its_periodic_images_without_the_slab": 0.0, "joining_the_two_in_those_shapes": -0.78}, "rVV10's_term_within_the_whole_eV": -0.3, "bader_charges_e": {"net_on_the_adsorbate's_atoms": -0.03, "at_its_closest_bonds_before_and_after": {"adsorbate N (which had bonds to 2 C)": [-1.24, -1.29], "surface Sr (which had bonds to 8 O)": [1.61, 1.61]}}, "dipole_of_the_free_adsorbate_debye": 2.27, "shift_of_the_vacuum_level_on_adsorption_eV": -0.3, "structure": {"about": "In Å, from the slab's nearest atom, with z along the outward normal.", "cell_ang": [[11.005, 0.0, 0.0], [0.0, 11.005, 0.0], [0.0, 0.0, 29.0]], "adsorbate": ["C 3.36 -1.69 3.60", "C 2.49 -0.70 3.16", "C 1.28 -1.09 2.58", "N 0.93 -2.37 2.43", "C 1.77 -3.31 2.87", "C 2.99 -3.02 3.47", "H 4.32 -1.42 4.05", "H 2.73 0.35 3.25", "H 0.59 -0.36 2.16", "H 1.45 -4.34 2.73", "H 3.64 -3.82 3.80"], "nearest_atoms_of_the_slab": ["O 0.00 0.00 0.00", "Sr 0.01 -2.82 -0.15", "O 2.87 -2.83 -0.03", "Sr 2.82 -0.06 -0.21", "O 0.05 -5.56 0.00", "Sr 2.81 -5.56 -0.22", "Sr 0.04 2.70 -0.21", "O 2.81 2.69 0.00", "Sr -2.71 -0.05 -0.21", "Ti 0.04 -0.06 -1.92"]}}, "orbital_levels_from_the_vacuum_eV": {"about": "A thin slab's edges differ from a thick crystal's, and may be those of either face. An empty level within 1.2 eV of the vacuum is left out.", "r²SCAN+rVV10": {"clean_slab_over_the_whole_zone": {"highest_filled": -4.12, "lowest_empty": -1.72}, "free_adsorbate": {"highest_filled": -6.22, "lowest_empty": -1.66}, "clean_slab_on_the_mesh": {"highest_filled": -4.13, "lowest_empty": -1.39}, "with_the_adsorbate_on_the_mesh": {"highest_filled": -3.83, "lowest_empty": -1.83, "shares_of_those_on_the_adsorbate": [0.0, 0.97]}}, "HSE06": {"clean_slab_over_the_whole_zone": {"highest_filled": -4.76, "lowest_empty": -1.23}, "free_adsorbate": {"highest_filled": -7.09, "lowest_empty": -1.31}, "with_the_adsorbate_on_the_mesh": {"highest_filled": -4.46, "lowest_empty": -1.43, "shares_of_those_on_the_adsorbate": [0.0, 0.97]}}}, "runs_below": "They are those on the slab with its adsorbate, and any that ran out of memory. The references' had like inputs, and are left out with their warnings. The first steps were stopped after six on purpose, which the DFT code can call a failure.", "run_times": ["relaxations with a learned potential, and not DFT (107 atoms): 46 s on one shared H100.", "search for poses with the learned potential PET-MAD-S 1.6.0 and D3 (107 atoms): 1,978 s on 16 vCPUs (AMD EPYC).", "r²SCAN+rVV10 first steps from several poses in the DFT code, 3 runs (107 atoms): 621 to 1,519 s each on 8 vCPUs (Intel Xeon).", "r²SCAN+rVV10 relaxation, 4 runs (107 atoms): 832 to 1,993 s each on 8 vCPUs (AMD EPYC, Intel Xeon).", "r²SCAN+rVV10 single point, 2 runs (107 atoms): 1,436 to 1,658 s each on 16 vCPUs (Intel Xeon).", "rev-vdW-DF2 and RPBE single points (107 atoms): 351 s on 8 vCPUs (Intel Xeon).", "run in the DFT code that needed more memory, 2 runs: 957 to 3,291 s each on 8 vCPUs (Intel Xeon).", "HSE06 single point (107 atoms): 1,376 s on 16 vCPUs (Intel Xeon).", "ωB97M-V single point (107 atoms): 7,654 s on 16 vCPUs (Intel Xeon)."]}